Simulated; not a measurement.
{"formula": "SrAg2SnSe2S2", "space_group": "C2", "property": "Mössbauer parameters", "of": {"nucleus": "119Sn"}, "method": {"name": "r²SCAN+rVV10", "program": "dft", "known_error": "In our tests its isomer shifts missed 27 measured ones by 0.12 mm/s on average, and its splittings were typically a quarter off, and too large for tin(II)."}, "notes": ["The parameters are for atoms at rest. Velocities are for the γ ray of 23.87 keV. The splitting has the sign of eQVzz, for the excited level's tabulated quadrupole moment Q of −132 mb (Stone, IAEA, INDC(NDS)-0833, 2021).", "The isomer shift is against CaSnO₃ or SnO₂, from the density at the nucleus by a straight line that is fitted to the measured shifts of 27 sites. How well it ranks similar crystals hasn't been tested.", "Spin–orbit coupling is left out, which can move the gradients at and beside Sn. In our tests it moved some heavy elements' by next to nothing, and Bi's in Bi₂Se₃ by over half.", "The remaining notes are on the crystal's structure and ground state.", "r²SCAN+rVV10 puts Cu's and Ag's filled d levels too high, so such a compound's gap is typically 0.6 to 1.1 eV too narrow, and can close."], "structure": {"cell": {"a": 9.936, "b": 7.89, "c": 7.034, "beta": 133.7}, "sites": [["Ag", "2a", 0, 0, 0], ["Ag", "2a", 0, 0.3732, 0], ["Sr", "2b", 0, 0.707, 0.5], ["Sn", "2b", 0, 0.2144, 0.5], ["Se", "4c", 0.2065, 0.0315, 0.908], ["S", "4c", 0.1932, 0.3876, 0.4884]], "relaxed_in": "r²SCAN+rVV10", "starting_structure": "a calculated one from the Open Quantum Materials Database"}, "values": {"sites": {"Sn": {"isomer_shift_mm_per_s": 1.48, "quadrupole_splitting_mm_per_s": 0.16, "Vzz_1e21_V_per_m2": -1.86, "asymmetry": 0.18, "Vzz_axis": "at 35° to its shortest bond (to S)"}}}, "ground_state": {"method": "r²SCAN+rVV10", "program": "dft", "energy_above_hull_meV_per_atom": 27, "magnetic_order": "none"}, "notes_on_the_results": {"notes": ["By Löwdin's projections, Sn's valence shell holds 1.20 s and 2.04 p electrons, of which the p orbital along the axis of Vzz holds 0.67 electrons, and the two across it 0.69 each on average. These counts move charge from anions to cations, so they compare only between sites with like neighbours, and to about 0.03 electron. In our tests an imbalance of under 0.2 electron followed the gradient poorly. In a few test crystals an s electron was worth about +3.6 mm/s of shift, and a p electron −0.4."]}, "run_times": {"this_property": ["r²SCAN+rVV10 single point with electric field gradients (8 atoms, 192 k-points): 33 s on 4 vCPUs (AMD EPYC).", "r²SCAN+rVV10 single point (8 atoms, 192 k-points): 46 s on 4 vCPUs (AMD EPYC).", "Together these used 5.3 vCPU-minutes."]}}